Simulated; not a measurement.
{"formula": "Ta2CrAl3", "space_group": "R-3m", "property": "magnetic ground state among collinear orders", "method": {"name": "r²SCAN", "program": "dft", "known_error": "On metals of V to Ni other than oxides and halides in our tests, it told rightly whether a magnet has a net moment or is an antiferromagnet in 82 of 96, made strong magnets' net moments 14% too large on average, and gave moments to 13 of 22 that have no magnetic order. Its competing phases and elements may have used any of our builds. Put on one zero, their energies agreed within 0.13 meV per atom in nine of ten, but about one magnetic run in fifty ended in another state."}, "notes": ["The moments are spins alone, and a site's is that within a sphere whose radius is about 0.4 of its atom's shortest bond.", "The values with spin–orbit coupling rest on a further run, with no atom moved and the spins started along c. All the others leave it out.", "r²SCAN puts the magnetic metals Cr, Fe and Co too low in energy beside many of their compounds, so one that has been made can seem unstable, most of all where that element is among its competing phases.", "Plain r²SCAN's moments in the antiferromagnetic metals that we tested were about right where the measured ones are large, but 1 to 2 μB too high where those are about 2 μB or less. Plain r²SCAN also gives moments, small or large, to many metals that have no magnetic order."], "caution": "Some of these results are doubtful; see the notes after them.", "structure": {"cell": {"a": 5.113, "c": 12.274}, "sites": [["Ta", "6c", 0, 0, 0.3757], ["Cr", "3a", 0, 0, 0], ["Al", "9d", 0.5, 0, 0.5]], "relaxed_in": "r²SCAN", "starting_structure": "a calculated one from the Alexandria database"}, "values": {"magnetic_order": "antiferromagnetic", "kind_of_order_is_decided_in_this_method": true, "net_moment_μB_per_formula_unit": 0.0, "site_moments_μB": {"Ta": [0.08, -0.08], "Cr": [2.57, -2.57]}, "with_spin_orbit": {"sizes_of_spin_moments_μB": {"Cr": 2.58}}, "without_it_on_the_same_k_points": {"sizes_of_spin_moments_μB": {"Cr": 2.59}}, "list_of_orders": [{"order": "the ground state's order (spins opposed in 2/3 of the Cr–Cr pairs at 5.05 Å)", "energy_meV_per_magnetic_atom": -110}, {"order": "spins opposed in 1/3 of the Cr–Cr pairs at 5.05 Å", "energy_meV_per_magnetic_atom": -33}, {"order": "parallel spins", "energy_meV_per_magnetic_atom": 0}, {"order": "spins opposed in all of the Cr–Cr pairs at 5.05 Å", "energy_meV_per_magnetic_atom": 89}]}, "ground_state": {"method": "r²SCAN", "program": "dft", "energy_above_hull_meV_per_atom": 28}, "notes_on_the_results": {"notes": ["By their coarse meshes of k-points, the list's energies can be several meV off.", "Spins are opposed in 2/3 of the Cr–Cr pairs at 5.05 Å and in 2/3 at 5.11 Å. The spins form alternating (012) layers, 3.6 Å apart.", "This is the lowest state found from five collinear starts. The list's distances and energies, per Cr, are from rougher runs with fewer k-points, on the structure relaxed from parallel spins. With the two compared states relaxed and with the full k-points, this state lies 114 meV per Cr below parallel spins. The list leaves out the state without moments, which lies at +229."]}}